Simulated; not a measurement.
{"property": "adsorption energy", "adsorbate": "BCl3", "adsorbate_name": "boron trichloride", "adsorbate_formula": "BCl3", "surface": "bare NiSi(010), in the setting Pnma, whose b is the shortest axis", "series": ["Adsorption of chlorinating gases on bare NiSi(010), in the setting Pnma, whose b is the shortest axis, changing the gas", "Adsorption of compounds of B on bare NiSi(010), in the setting Pnma, whose b is the shortest axis, changing the ligands", "Adsorption of the compounds MCl3 on bare NiSi(010), in the setting Pnma, whose b is the shortest axis, changing the central atom M", "Adsorption of BCl3 on bare silicides and aluminides, changing the compound"], "definition": "The energy of the slab with one adsorbate, less those of the relaxed clean slab and the free adsorbate, so that a negative one means binding. It has no zero-point, thermal or spin–orbit term.", "method": "Plane-wave PAW DFT, with a dipole correction and Gaussian smearing of 0.2 eV, extrapolated to none. r²SCAN+rVV10 relaxed the slabs at a cutoff of 570 eV with a shifted 2×2 mesh, and their energies are single points with a shifted 3×3 mesh. rev-vdW-DF2 and vdW-DF2 each relaxed the lowest structure and its references again, with no search of its own (so a looser form may be lower in it) and with the slab scaled to its own lattice, at 510 eV (570 for vdW-DF2). The free adsorbate is in a box, at Γ with 0.01 eV of smearing. The DFT code's cutoffs are the middle of a smooth edge, and its single points have its search for lower electronic states. The slab's runs have no spin.", "slab": "The slab was cut from the bulk crystal, with 5 atomic layers. The lowest 2 are held at the bulk's places. Its cell has 40 Ni and 40 Si, and one adsorbate on one side, which is 0.89 per nm².", "search": "The learned potential PET-MAD with D3 and another learned potential proposed poses from 208 starts and 48 further moves. DFT took a few steps in 13 trials, and went on to relax 6. The search was for the whole molecule, and didn't look for its reactions, whose products may lie much lower. Starts were put in contact, so a barrier may lie between the gas and a structure here.", "known_errors": "This sort of face wasn't checked against measurements. On others r²SCAN+rVV10 mostly bound small adsorbates too strongly, with mean errors of 23% for atoms, radicals and CO on bare metals, 31% for other molecules there and 41% on bare conducting compounds. Against the RPA on its own structures, on Cu, Ru, Mo and TiN, r²SCAN+rVV10 bound molecules more strongly by 0.42 eV on average (44%, in 38 cases), and atoms and radicals by 0.45 eV (12%, in 17). rev-vdW-DF2 did so by 21% and 13%. In 70 random cases, two searches that were at least as thorough as this one differed by over 0.05 eV in five (by up to 1.2 eV, or about 50%), and in a sixth only one of them found a minimum with the molecule whole. So a lower structure is missed in a few per cent or more. In 25 cases, 1.3 to 2 times the area moved the energy by 0.02 eV on average (1%), and 0.19 at most. On ten metallic faces two more held layers moved CO's and O's energies by 0.06 eV on average (2%), and by 0.13 at most.", "notes": ["This five-layer slab takes a (1×2) distortion of up to 0.5 Å, which is calculated and not a measured one, and an adsorbate can change it.", "The energies here count from a higher, metastable form."], "adsorption_energy_eV": {"r²SCAN+rVV10": -1.64, "rev-vdW-DF2": -1.39, "vdW-DF2": null}, "why_null": {"vdW-DF2": "It didn't keep this form in that functional. It is split into BCl2 (bonded to the surface's Si) and Cl (bonded to the surface's Si). Within the adsorbate 1 B–Cl bond opened."}, "agreement": "The 2 functionals agree on the sign. They span 0.25 eV, or 15% of r²SCAN+rVV10's value.", "lower_product_from_another_start": {"about": "So in r²SCAN+rVV10 the whole adsorbate is at best metastable. The barrier to this wasn't calculated and may be high, and other products may lie lower.", "binding": "It is split into BCl2 (bonded to the surface's Ni and Si) and Cl (bonded to the surface's Si). Within the adsorbate 1 B–Cl bond opened.", "energy_from_the_same_zero_eV": {"r²SCAN+rVV10": -1.98, "rev-vdW-DF2": -1.77, "vdW-DF2": -1.3}}, "log10_of_the_desorption_rate_per_s": {"about": "Only an estimate, which takes the binding energy for the barrier. Its prefactor of 1e16 per second is assumed, and could be off by two or three powers of ten. Each 0.1 eV of error in the energy is about another, and r²SCAN+rVV10 mostly binds too strongly, so the true rate is probably higher, and may lie outside the range. A reaction may come first.", "150 °C": {"r²SCAN+rVV10": -4, "range_over_the_functionals": [-4, -1]}, "300 °C": {"r²SCAN+rVV10": 2, "range_over_the_functionals": [2, 4]}}, "in_r²SCAN+rVV10": {"geometry": {"about": "A bond here is a distance within 0.4 Å of the sum of two covalent radii, or 0.3 Å with H.", "binding": "Its B is bonded to 1 Si of the surface; 1 of its Cl is bonded to 1 Ni of the surface; 1 of its Cl is bonded to 1 Si of the surface.", "bonds_to_the_surface": {"adsorbate B (which had bonds to 3 Cl) to surface Si": {"ang": [2.08], "bond_index_ICOBI": [0.87]}, "adsorbate Cl (which had bonds to 1 B) to surface Ni": {"ang": [2.4], "bond_index_ICOBI": [0.18]}, "adsorbate Cl (which had bonds to 1 B) to surface Si": {"ang": [2.29], "bond_index_ICOBI": [0.53]}}, "height_of_its_lowest_Cl_over_the_outermost_Ni_and_Si_ang": 1.98, "its_most_changed_bonds_free_and_adsorbed_ang": {"B–Cl": [[1.739, 2.046], [1.739, 1.903], [1.739, 1.788]]}, "angles_free_and_adsorbed_deg": {"at its bonded B": [[120.0, 120.0, 120.0], [99.4, 107.3, 111.1]]}, "largest_move_in_the_slab_but_for_H_ang": {"Si": 0.28}, "shortest_distance_to_its_periodic_images_ang": 7.69}, "parts_of_the_energy_eV": {"straining_the_slab": 0.26, "straining_the_adsorbate": 2.53, "joining_the_two_in_those_shapes": -4.43}, "rVV10's_term_within_the_whole_eV": -0.42, "bader_charges_e": {"net_on_the_adsorbate's_atoms": -1.18, "at_its_closest_bonds_before_and_after": {"adsorbate B (which had bonds to 3 Cl)": [2.12, 0.89], "surface Ni": [-0.53, -0.29], "adsorbate Cl (which had bonds to 1 B)": [-0.71, -0.66], "surface Si": [0.28, 0.72]}}, "dipole_of_the_free_adsorbate_debye": 0.0, "work_function_clean_and_covered_eV": [4.81, 5.07], "d_band_centre_of_the_clean_site_from_the_fermi_level_eV": {"Ni": -1.97}, "vibrations": {"about": "Harmonic and unscaled. The slab is fixed but for atoms bonded to the adsorbate (unless 6.5 or more times as heavy as their partner), so some modes are partly the slab's. The zero-point change is with all of it fixed. The adsorbed list has only modes with over 12% of their kinetic energy on the adsorbate, so it may lack the Si–Cl stretching against the surface, in which mostly the slab's lighter atom moves. Modes against the surface are rough, and those under 100 cm⁻¹ aren't listed.", "free_per_cm": [956, 953, 471, 455, 254, 254], "adsorbed_per_cm": [794, 635, 464, 371, 313, 293, 287, 275, 269, 239, 219, 199, 189, 172, 146, 140, 128], "change_of_zero_point_energy_on_adsorption_eV": 0.0}, "other_relaxed_structures": [{"binding": "1 of its Cl is bonded to 1 Si of the surface; its B is bonded to 1 Si of the surface; 1 of its Cl is bonded to 1 Ni of the surface.", "closest_bonds": ["adsorbate Cl (which had bonds to 1 B) to surface Si, 2.22 Å", "adsorbate B (which had bonds to 3 Cl) to surface Si, 2.07 Å"], "energy_from_the_same_zero_eV": -1.58}, {"binding": "Its B is bonded to 1 Si of the surface; 2 of its Cl are each bonded to 1 Ni of the surface.", "closest_bonds": ["adsorbate B (which had bonds to 3 Cl) to surface Si, 2.03 Å", "adsorbate Cl (which had bonds to 1 B) to surface Ni, 2.35 Å"], "energy_from_the_same_zero_eV": -1.42}], "structure": {"about": "In Å, from the slab's nearest atom, with z along the outward normal.", "cell_ang": [[10.179, 0.0, 0.0], [0.0, 11.095, 0.0], [0.0, 0.0, 28.0]], "adsorbate": ["B 0.54 0.97 1.76", "Cl -0.07 2.77 1.88", "Cl 2.56 1.31 1.75", "Cl 0.16 0.06 3.25"], "nearest_atoms_of_the_slab": ["Si 0.00 0.00 0.00", "Si 2.47 2.47 -0.22", "Ni 0.74 3.92 -0.06", "Si -2.61 2.53 -0.26", "Ni -1.74 4.71 -0.33", "Ni 0.92 1.48 -1.68", "Si 5.04 -0.21 -0.30", "Ni 3.44 0.86 -1.68", "Ni 3.30 -1.58 -0.27", "Si -0.67 3.12 -1.67", "Ni 0.80 -2.32 -0.30"]}}, "as_the_other_functionals_relaxed_it": {"rev-vdW-DF2": {"lattice_longer_by_percent": 0.9, "binding": "1 of its Cl is bonded to 1 Ni of the surface; its B is bonded to 1 Si of the surface; 1 of its Cl is bonded to 1 Si of the surface.", "bond_from_its_Cl_to_Ni_ang": 2.38, "clean_slab's_largest_move_from_r²SCAN+rVV10's_scaled_one_ang": 0.5}}, "orbital_levels_from_the_vacuum_eV": {"about": "An empty level within 1.2 eV of the vacuum is left out.", "r²SCAN+rVV10": {"free_adsorbate": {"highest_filled": -8.0, "lowest_empty": -2.4}}}, "runs_below": "They are those on the slab with its adsorbate, and any that ran out of memory. The references' had like inputs, and are left out with their warnings. The first steps were stopped after six on purpose, which the DFT code can call a failure.", "run_times": ["relaxations with a learned potential, and not DFT (84 atoms): 27 s on one shared H100.", "search for poses with the learned potential PET-MAD-S 1.6.0 and D3 (84 atoms): 486 s on 16 vCPUs (Intel Xeon).", "r²SCAN+rVV10 first steps from several poses in the DFT code, 4 runs (84 atoms): 284 to 520 s each on 8 vCPUs (AMD EPYC).", "r²SCAN+rVV10 relaxation, 4 runs (84 atoms): 84 to 378 s each on 8 vCPUs (AMD EPYC).", "r²SCAN+rVV10 forces at displaced structures, for vibrations, in the DFT code (84 atoms): 2,022 s on 8 vCPUs (AMD EPYC).", "run in the DFT code that needed more memory: 428 s on 8 vCPUs (AMD EPYC).", "r²SCAN+rVV10 single point (84 atoms): 257 s on 16 vCPUs (AMD EPYC).", "r²SCAN+rVV10 single point, 3 runs (84 atoms): 349 to 403 s each on 8 vCPUs (AMD EPYC).", "rev-vdW-DF2 relaxation, 2 runs (84 atoms): 134 to 162 s each on 8 vCPUs (AMD EPYC).", "rev-vdW-DF2 single point, 2 runs (84 atoms): 85 to 246 s each on 8 vCPUs (AMD EPYC, Intel Xeon).", "vdW-DF2 relaxation, 2 runs (84 atoms): 207 to 636 s each on 8 vCPUs (AMD EPYC, Intel Xeon).", "vdW-DF2 single point, 2 runs (84 atoms): 81 to 139 s each on 8 vCPUs (AMD EPYC, Intel Xeon)."]}